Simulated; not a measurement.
{"step": "MoCl4* → MoCl3* + Cl*", "covered_by": "I*, 7 in the cell, or 5.6 a nm²", "face": "tetragonal MoSi₂(112)", "about": "Part of a network of reactions for the thermal atomic layer deposition of MoSi2 on itself. The slab was cut from the crystal at rev-vdW-DF2's lattice (a = 3.215, c = 7.867 Å), and is 8.3 Å thick, with its lowest 57% of atoms held and Si outermost. In rev-vdW-DF2 it had the lowest surface energy of 19 endings of 9 low-index faces that aren't polar, each in its smallest cell, at chemical potentials midway between those of the film's equilibria with its two neighbouring solids. In rev-vdW-DF2's tests of this slab with Cl, CO and an adatom, a finer k-mesh than the energies' moved an energy of adsorption by up to 0.02 eV (1.8%), a wider cell (where the site was the same) by 0.03 eV (2.3%), and more held layers by 0.09 eV (7.4%), where the percentages are of those energies' mean size. Its outer atoms shift off their symmetric places, in patterns that lie within 0.02 eV a cell of one another. The film is taken to be this form of the crystal, though it may grow in another, or be amorphous.", "method": "Plane-wave PAW DFT in our DFT code. rev-vdW-DF2 made the structures and vibrations, from starts that learned potentials proposed, and r²SCAN+rVV10, optB88-vdW and RPBE are single points on those structures. optB88-vdW is close kin to rev-vdW-DF2, so their agreement shows little. RPBE has no dispersion, so it binds large fragments too weakly, to the slab and to each other. A star marks what is adsorbed. Energies are electronic, with no zero-point energy unless they say so. PET-MAD ran with D3 dispersion. The slab is Mo24Si60, with its lowest 48 atoms held, in a cell of 1.24 nm² by 25 Å, with a dipole correction. Its k-mesh is 2×2 shifted for structures and 3×3 for energies, which are extrapolated from a Gaussian smearing of 0.2 eV. Each energy had a search for lower electronic states. rev-vdW-DF2's also tested for a magnet, and the other methods have spin only where it found one. In a bond or a structure the slab's atoms are marked (s) and the layer's (l), and z is from the slab's highest atom under the layer alone. Atoms count as bonded within 1.22 times the sum of their covalent radii plus 0.1 Å, and hollows of different stacking aren't told apart. Wavenumbers are with the slab held still, so by the reduced mass the stretch of a bond to one of its atoms is too low, by up to about half where that atom is much the lighter. The layer is held still too, so the stretch of a heavy atom's bond to one of its light atoms can be several times too low. The layer's copies are spectators, and whatever the equation names is added to them. Every structure has that same count, which stay whole on the slab but are arranged anew, and its energy is taken against the layer alone, as its own search arranged it, which needn't be the lowest way. What is added can squeeze the spectators into the rest of a small cell, which can cost more than on a wide face at this coverage. Only a metal atom that is added, bare or in a complex, may bond to spectators, and not if one of its ligands is their like. Any other bond to one counts as another species, and so as another step. Whether such a layer would form, or last at a process's temperature, isn't tested here. Each reactant and product is at its lowest found, in a cell of its own with the whole layer. But MoCl4* was sought by landing the free molecule, so a lower form may lie behind a barrier. A path may pass through such a form, and the values still count from the given one.", "the_layer_alone_in_rev-vdW-DF2": {"copies_by_their_bonds": {"I to 1 Si": 6, "I to 1 Mo and 2 Si": 1}, "it_rebuilds_the_face": "It moves atoms of the slab by up to about 1.0 Å."}, "search": "The learned potential PET-MAD began 18 scans and 40 guesses with the bonds half made, tried tops in 64 further arrangements of the spectators, and refined the lowest. DFT tried 2 of its lowest paths, and a lower one may exist. Moves between sites, of the spectators too, are taken to be faster than the step.", "known_errors": ["Against 15 barriers of small molecules on Ru, Rh, Ir and NiAl, derived from measurements (three are those of functionals that match molecular beams, one of them RPBE), the mean absolute error was 0.41 eV (46% of the mean size) in rev-vdW-DF2, 0.50 (55%) in r²SCAN+rVV10, 0.35 (39%) in optB88-vdW and 0.16 (18%) in RPBE. On average rev-vdW-DF2 put the 7 from the gas 0.56 eV (77%) too low, the 5 splittings on the surface 0.29 eV (31%) too low and the 3 recombinations 0.28 eV (22%) too high. In rev-vdW-DF2, 29 differences between them of over 0.2 eV (0.87 on average) were 58% off, and 86% had the right sign. So rev-vdW-DF2 missed our pass mark (0.2 eV and 25%, with differences under 50% off and 85% right in sign). RPBE met it. Trends between faces are barely tested. No measured case had a halogen, a precursor or a large ligand, or was on Mo or a silicide.", "In all 26 whole reactions that were checked against tabulated enthalpies (of metal halides, carbonyls and RuO₄), all four methods put the way from the gaseous precursor to the film too far uphill, by a mean 1.6 to 1.9 eV a molecule (47% to 57% of the mean size). Their spread doesn't show this error, and how it's shared among the steps is unknown.", "That check is of clean faces. Among spectators only two values were checked, water's binding among O on Ru and CO's barrier to burning among O on Rh (with 0.44 of a layer, against the measured 0.5), and the mean absolute error was 0.18 eV (20% of the mean size) in rev-vdW-DF2, 0.33 (37%) in r²SCAN+rVV10, 0.18 (21%) in optB88-vdW and 0.27 (30%) in RPBE. These are too few for a pass.", "A lower arrangement may exist. A fragment that is no step's reactant has seldom had such a start.", "Of 161 random states and tops on covered faces, a search twice as long from another seed found one lower by over 0.1 eV for 29 (18%), by 1.12 eV at most, and only a higher one for 25. It found one for 1 of the 2 that had none.", "In 14 random cases with no spin in the narrower cells, VASP's r²SCAN+rVV10 gave the saddles' heights over their two ends within 0.008 eV of this program's on average (1.0% of their mean size), and 0.04 eV at worst."], "outcome": "The top is a saddle that was converged on DFT's forces, with a negative curvature along its mode. DFT relaxations from its two sides gave the structures before and after it. Those could stop at 0.05 eV/Å, so either may be a shelf and no true minimum.", "top_above_the_reactants_eV": {"covered": {"rev-vdW-DF2": 0.68, "r²SCAN+rVV10": 0.77, "optB88-vdW": 0.8, "RPBE": 0.91, "range": "0.23 eV, 29% of their mean size (0.12 eV without RPBE)"}, "clean": {"rev-vdW-DF2": 0.05, "r²SCAN+rVV10": 0.02, "optB88-vdW": 0.04, "RPBE": -0.06}}, "top_above_the_free_molecule_eV": {"covered": {"rev-vdW-DF2": -0.02, "r²SCAN+rVV10": 0.14, "optB88-vdW": 0.22, "RPBE": 3.11, "range": "3.13 eV, 359% of their mean size (0.24 eV without RPBE)", "signs": "too near zero to tell"}, "clean": {"rev-vdW-DF2": -2.65, "r²SCAN+rVV10": -2.69, "optB88-vdW": -2.65, "RPBE": -1.21}}, "rise_of_the_top_from_the_clean_face_eV": {"rev-vdW-DF2": 2.63, "r²SCAN+rVV10": 2.83, "optB88-vdW": 2.87, "RPBE": 4.32, "range": "1.69 eV, 53% of their mean size (0.24 eV without RPBE)", "signs": "agree"}, "entrance": "PET-MAD pressed the molecule through the layer onto the slab and lifted it off in several ways, and DFT relaxed only the highest point of the lowest one or two, with the height of its centre held and springs that keep its bonds from stretching far, which can raise it. A point whose layer then moved by over 0.8 Å is passed over, so the easiest way in may be lower. It lay 2.3 Å from the slab, and at 0.10 eV against the free molecule in rev-vdW-DF2. So no clear barrier over the gas was seen, but the potential may hide one further in. In rev-vdW-DF2 it takes 0.8 eV/Å to hold it there, so it's on a steep slope, and the top lies elsewhere. The layer moved by up to 0.5 Å in that relaxation, so a point further in may lie higher.", "rates": {"about": "By transition-state theory, at kT/h over the highest in free energy of the top and the two sides, with no tunnelling, diffusion or count of equivalent paths. Where two fragments meet, a constant is per site, and is to be multiplied by both coverages. The adsorbate's atoms vibrate harmonically on a rigid slab, with imaginary modes and those under 50 cm⁻¹ raised to that, which understates the entropy of what is loosely bound. They leave out the layer's own vibrations and the entropy of its arrangements. The products apart have no energy here, so no rise to them is counted.", "°C": [200, 300, 400], "forward": {"rev-vdW-DF2_zero_point_change_to_the_top_eV": 0.0, "rev-vdW-DF2_prefactor_over_the_top_at_300_°C_per_s": "8.9e+11", "log10_rate_constant_per_s": {"rev-vdW-DF2": [4.7, 5.9, 6.8], "r²SCAN+rVV10": [3.7, 5.1, 6.1], "optB88-vdW": [3.5, 4.9, 6.0], "RPBE": [2.2, 3.9, 5.1], "range": [2.5, 2.0, 1.7], "range_without_RPBE": [1.2, 1.0, 0.8]}}, "from_the_gas": {"about": "Of an ideal gas that is trapped at every collision, and then either leaves or takes this step, on 15 sites a nm². It assumes a free way to where the path begins, which may be a ready hole in the layer, so the real chance may be orders of magnitude lower.", "collisions_per_site_and_s_at_10_Pa": [5200.0, 4800.0, 4400.0], "log10_chance_per_collision_if_the_way_in_is_free": {"rev-vdW-DF2": [-7.6, -7.5, -7.3], "r²SCAN+rVV10": [-9.3, -8.9, -8.5], "optB88-vdW": [-10.2, -9.6, -9.1], "RPBE": [-41.0, -35.0, -30.8], "range": [33.4, 27.5, 23.5], "range_without_RPBE": [2.6, 2.1, 1.8]}}}, "in_rev-vdW-DF2": {"apart": {"MoCl4*": "Mo to 1 Mo and 2 Si; Cl to 1 Si (×2); Mo to a spectator's I", "Cl*": "Cl to 1 Si"}, "along_the_path": {"before": {"eV_against_the_top_on_the_structures_mesh": 0.0, "parting_Mo1–Cl5_Å": 2.62, "bonded": "Mo to 2 Mo and 4 Si; Cl to 1 Mo and 1 Si; Cl to 1 Si (×2)"}, "top": {"eV_against_the_top_on_the_structures_mesh": 0.0, "parting_Mo1–Cl5_Å": 2.68, "bonded": "Mo to 2 Mo and 4 Si; Cl to 1 Mo and 1 Si; Cl to 1 Si (×2)"}, "after": {"eV_against_the_top_on_the_structures_mesh": -0.22, "parting_Mo1–Cl5_Å": 3.47, "bonded": "Mo to 2 Mo and 4 Si; Cl to 1 Mo and 1 Si; Cl to 1 Si (×2)"}}, "at_the_top": {"bonds_to_the_slab_Å": {"Mo1–Si(s)": [2.48, 2.54, 2.55, 2.62], "Mo1–Mo(s)": [3.19, 3.36], "Cl2–Si(s)": [2.33], "Cl2–Mo(s)": [2.49], "Cl4–Si(s)": [2.13], "Cl5–Si(s)": [2.25]}, "own_bonds_Å": {"Mo1–Cl2": 2.49, "Mo1–Cl3": 2.48, "Mo1–Cl4": 2.6, "Mo1–Cl5": 2.68}, "bader_charge_e": -1.62, "bader_charges_e": {"Mo1": 0.81, "Cl2": -0.58, "Cl3": -0.55, "Cl4": -0.66, "Cl5": -0.64}, "work_function_eV": {"the_layer_alone": 5.22, "with_it": 5.25}, "wavenumbers_cm-1": "65 99 110 131 134 161 164 168 193 202 235 249 273 297 323", "to_the_nearest_spectators_Å": ["Cl4–I(l) 3.51", "Cl4–I(l) 3.54", "Cl5–I(l) 3.61"], "structure_Å": "Mo1 0.00 0.00 0.55; Cl2 1.79 -1.72 0.75; Cl3 0.13 -0.77 2.90; Cl4 -2.10 0.87 1.80; Cl5 1.51 1.96 1.58; Si(s) 0.08 -0.12 -2.07; Mo(s) 2.51 -0.89 -1.49; Mo(s) -0.77 2.30 -1.52; Si(s) -1.51 -1.63 -0.68; Si(s) 1.57 1.53 -0.63; Si(s) -2.29 0.72 -0.32; Si(s) 1.58 -3.43 -0.81; I(l) -5.13 2.59 2.23; I(l) -1.78 4.33 2.49; I(l) 4.51 0.10 2.31"}}, "notes": ["Where a top lies below the reactants or the products, the barrier is only the rise to the higher of those.", "In RPBE the reactant lies above the free molecule at this structure, so barriers and rates from that state mean little there."], "doubts": ["Some of these results are doubtful; see the notes after them."], "notes_on_the_results": {"doubts": ["MoCl4*, with the layer, moves an atom of the slab by about 1.02 Å, so it doesn't simply lie on the face as that was cut.", "On PET-MAD 25 of 112 starts of MoCl4* on the clean face broke up, so it may split as it lands. Its state is only the lowest that stayed whole.", "Cl*, with the layer, moves an atom of the slab by about 0.87 Å, so it doesn't simply lie on the face as that was cut.", "On a rigid slab the saddle has no imaginary mode, so its lowest one is left out of the rates.", "The top, with the layer, moves an atom of the slab by about 1.25 Å, so it doesn't simply lie on the face as that was cut."]}, "run_times": ["a search for a fragment's layers with the learned potential PET-MAD (102 atoms): 2,400 s on 16 vCPUs (AMD EPYC).", "anneals by molecular dynamics, and relaxations with a learned potential, and not DFT (91 atoms): 99 s on one shared H100.", "relaxations with a learned potential, and not DFT (91 atoms): 2 s on one shared H100.", "rev-vdW-DF2 relaxation of a slab in our DFT code, 5 runs (91 atoms): 82 to 207 s each on 16 vCPUs (AMD EPYC).", "rev-vdW-DF2 single point on a slab in our DFT code, with a search for lower electronic states, 3 runs (91 to 96 atoms): 75 to 299 s each on 16 vCPUs (AMD EPYC, Intel Xeon).", "a search for a fragment's poses with the learned potential PET-MAD (89 atoms): 1,670 s on 16 vCPUs (AMD EPYC).", "a search for a step's saddles with the learned potential PET-MAD, 2 runs (89 to 96 atoms): 1,118 to 3,325 s each on 16 vCPUs (AMD EPYC, Intel Xeon).", "a search for a fragment's poses among spectators with the learned potential PET-MAD (96 atoms): 1,813 s on 16 vCPUs (Intel Xeon).", "rev-vdW-DF2 search for a saddle and its ends in our DFT code, with the learned potential PET-MAD choosing the steps (96 atoms): 999 s on 16 vCPUs (AMD EPYC).", "r²SCAN+rVV10 single point on a slab in our DFT code, with a search for lower electronic states, 2 runs (91 to 96 atoms): 192 to 209 s each on 16 vCPUs (AMD EPYC, Intel Xeon).", "optB88-vdW single point on a slab in our DFT code, with a search for lower electronic states, 2 runs (91 to 96 atoms): 60 to 161 s each on 16 vCPUs (AMD EPYC, Intel Xeon).", "RPBE single point on a slab in our DFT code, with a search for lower electronic states, 2 runs (91 to 96 atoms): 61 to 84 s each on 16 vCPUs (AMD EPYC, Intel Xeon).", "rev-vdW-DF2 force constants of an adsorbate by finite differences in our DFT code (96 atoms): 611 s on 16 vCPUs (AMD EPYC)."]}